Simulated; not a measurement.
{"formula": "CaYPtSi3", "space_group": "Imm2", "property": "optical response and colour of a metal", "method": {"name": "r²SCAN", "program": "dft", "known_error": "In our tests on 21 metals, its reflectance near 633 nm missed the measured one by 4 percentage points in the median, but by 19 to 28 in copper, TiN and AuAl₂, and in an earlier test by 38 in VN."}, "notes": ["The spectrum is that of independent particles, without local fields or spin–orbit coupling. The free electrons' damping isn't calculated, but taken as 0.1 eV. The transitions between bands are smeared by 0.1 eV, and their lifetimes, which would smooth peaks and dips, are left out.", "A reflectance is a flat surface's at normal incidence, and the colour is that of its mirror reflection in daylight. They and ε are means over polarisations. The film is free-standing and has that mean ε, and the sunlight is AM1.5G. The sphere is far smaller than the wavelength, and a value for a range is a mean over photon energy. The dip is the lowest clear local minimum from 390 to 750 nm, and its place is only rough.", "The lowest plasmon is taken as the first energy at which ε₁ rises through zero with an ε₂ under 2, or under 5 if that zero is sharp. The strongest peak of energy loss can lie far higher. Over 8 eV ε₁ often grazes zero, so the plasmon can be many eV wide, and another zero could have counted. Its energy hasn't been tested against measurement."], "values": {"unscreened_plasma_energy_of_free_electrons_eV": 3.77, "least_unscreened_plasma_energy_over_polarisations_eV": 3.55, "polarisation_of_plasmon_and_onset": "along a", "lowest_plasmon_eV": 14.36, "interband_onset_eV": null, "reflectance_percent": {"450 nm": 45, "550 nm": 40, "633 nm": 48, "650 nm": 48}, "permittivity_at_633_nm": {"ε1": 0.87, "ε2": 15}, "dip_in_reflectance": {"wavelength_nm": 560, "reflectance_percent": 39}, "interband_ε2": {"0.5 eV": 33, "0.75 eV": 21, "1 eV": 16, "1.25 eV": 18, "1.5 eV": 19, "2 eV": 14, "3 eV": 13, "5 eV": 8.9}, "colour_CIELAB": {"L*": 71, "a*": 4, "b*": -3, "C*": 5}, "sunlight_absorbed_by_an_opaque_piece_percent": 49, "daylight_through_a_10_nm_film_percent": 33, "width_of_hyperbolic_range_eV": 0.0, "absorption_of_a_small_sphere_in_water_um2_per_um3": {"400 to 700 nm": 15, "700 to 1350 nm": 7.2}, "mean_interband_ε2_from_800_to_2500_nm": 20}, "structure": {"cell": {"a": 3.906, "b": 4.197, "c": 14.406}, "sites": [["Ca", "2a", 0, 0, 0], ["Y", "2b", 0, 0.5, 0.2542], ["Pt", "2a", 0, 0, 0.5865], ["Si", "2a", 0, 0, 0.4222], ["Si", "2b", 0, 0.5, 0.6678], ["Si", "2b", 0, 0.5, 0.8296]], "relaxed_in": "r²SCAN", "starting_structure": "a calculated one, made by putting other elements into a structure from the Materials Project or the Crystallography Open Database and relaxing it with the learned potential PET-OMat"}, "ground_state": {"method": "r²SCAN", "program": "dft", "energy_above_hull_meV_per_atom": 80, "magnetic_order": "none"}, "notes_on_the_results": {"notes": ["The free electrons' plasma energy is 3.77 eV (4.1 along a, 3.6 along b and 3.7 along c). The plasmon is given for light polarised along a, where the crystal conducts best. That polarisation's ε₁ first rises through zero at 1.38 eV, but with an ε₂ of 15 that is too damped to count as a plasmon. The lowest zero that is sharp, or has little loss, is the plasmon at 14.36 eV.", "Up to 8 eV, the mean ε₂ of the transitions between bands has a local peak of 15 at 2.6 eV. For light polarised along a, the ε₂ of the transitions between bands is already over 1 at 0.3 eV, the lowest energy that is looked at, so no onset is given. A clear window, in which it stays under 1 just above the plasmon, is looked for only where the plasmon lies under 5 eV.", "At 633 nm, by axis, ε is −0.25 + 15i along a, 2.6 + 11i along b and 0.23 + 20i along c. Depending on the polarisation, it reflects 49% along a, 41% along b and 53% along c, a contrast of 12 points.", "Between 0.5 and 5 eV, a small sphere of it in water absorbs with its most prominent peak at 2.12 eV, where its cross-section for each volume is 16 μm² per μm³ and ε is 0.63 + 11i for the polarisation that absorbs most. By 5 eV that cross-section has risen further, to 58. The sphere's plasmon needs ε₁ near −3.5 and a small ε₂.", "From 2.95 eV to 4.93 eV, ε₁ is negative for one polarisation and positive for another, and that is the widest of several such stretches. But to count as hyperbolic it has to be larger in size than ε₂ in both, and no such range is 0.05 eV wide. Within that stretch it comes nearest at 3.80 eV, where ε is −2.4 + 10i along a, 2.7 + 11i along b and −1.2 + 13i along c."]}, "run_times": {"this_property": ["r²SCAN single point with independent-particle optics (6 atoms, 512 k-points, 77 bands, k·p interpolation between the k-points): 75 s on 4 vCPUs (AMD EPYC)."]}}